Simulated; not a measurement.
{"formula": "Sc3CrO6", "space_group": "R-3", "property": "relaxed structure and ground state", "method": {"name": "vdW-DF2", "program": "VASP 6.6.1", "in_general": "The crystal is relaxed with density functional theory in VASP, a plane-wave PAW code, using vdW-DF2, a nonlocal van der Waals functional, with spin. DFT starts from a learned potential's guess (PET-MAD or PET-OMat) where that lies near the starting structure, and from the starting structure too where the guess goes far. A few collinear magnetic orders are tried wherever a moment survives, and the relaxation keeps the starting symmetry unless such an order lowers it. All this is at 0 K, for perfectly ordered crystals, without zero-point energy, spin–orbit coupling or a Hubbard U. VASP gives the energies, forces and stresses, and our own optimiser moves the atoms and the cell, with the stress corrected for the finite cutoff.", "caveats": ["This functional's exchange is a GGA's, which makes a magnetic insulator's gap far too narrow, or closes it. In our test rev-vdW-DF2 gave NiCl₂ 1.0 eV, where HSE06 gave 4.2."]}, "notes": ["This functional's exchange is a GGA's, which makes a magnetic insulator's gap far too narrow, or closes it. In our test rev-vdW-DF2 gave NiCl₂ 1.0 eV, where HSE06 gave 4.2."], "values": {"volume_Å3_per_atom": 12.04, "density_g_per_cm3": 3.9, "formation_energy_eV_per_atom": -3.514, "band_gap_eV": 2.03, "least_direct_gap_eV": 2.03, "magnetic_order": "ferromagnetic", "net_spin_moment_μB_per_formula_unit": 3.0, "largest_atomic_spin_moment_μB": 2.42}, "structure": {"cell": {"a": 8.948, "c": 10.419}, "sites": [["Sc", "18f", 0.0422, 0.2665, 0.2054], ["Cr", "3a", 0, 0, 0], ["Cr", "3b", 0, 0, 0.5], ["O", "18f", 0.0246, 0.209, 0.4006], ["O", "18f", 0.0271, 0.1865, 0.8779]], "relaxed_in": "vdW-DF2", "starting_structure": "a calculated one from the Alexandria database", "before_relaxation": {"space_group": "R-3", "cell": {"a": 8.86, "c": 10.345}, "sites": [["Sc", "18f", 0.0423, 0.267, 0.2058], ["Cr", "3a", 0, 0, 0], ["Cr", "3b", 0, 0, 0.5], ["O", "18f", 0.025, 0.2104, 0.4011], ["O", "18f", 0.0273, 0.1868, 0.8772]]}}, "notes_on_the_results": {"notes": ["Relaxed Sc₃CrO₆: space group R-3, 20 atoms in the primitive cell, 12.04 Å³ per atom, 3.90 g/cm³", "Neighbours: Sc has 6 O at 2.08 to 2.22 Å. Cr1 has 6 O at 2.01 Å [CrO₆ octahedron, angles 84 to 96°]. Cr2 has 6 O at 2.05 Å [CrO₆ octahedron, angles 83 to 97°]. O1 has 1 Cr at 2.05 Å and 3 Sc (1 at 2.08 and 2 at 2.22 Å). O2 has 1 Cr at 2.01 Å and 3 Sc (1 at 2.13, 1 at 2.14 and 1 at 2.18 Å). The shortest Sc–Cr distance is 3.08 Å and Sc–Sc 3.29 Å.", "Formation energy: −3.514 eV per atom, from hcp Sc (space group P6_3/mmc), antiferromagnetic bcc Cr (space group Im-3m) and O₂ molecules.", "Magnetism: undecided, since the lowest states are too close to rank with confidence. One has opposed spins and no net moment, and the results here are for another, which is ferromagnetic, with a net moment of 3.00 μB per formula unit (μ₀M = 0.290 T). The moments within atomic spheres, whose radii are about 0.4 of each atom's shortest bond and so grow with it, are Cr1 2.36, Cr2 2.42 μB.", "No state is clearly lower than this one, of those found from eight collinear starts. On the structure relaxed from parallel spins, rougher runs with fewer k-points give the states these energies in meV per Cr, by the share of pairs that are opposed: half of Cr1–Cr2 at 5.21 Å, half at 5.45 Å and all of Cr2–Cr2 at 6.23 Å, −5.3; half of Cr1–Cr2 at 5.21 Å, half at 5.45 Å and none of Cr2–Cr2 at 6.23 Å, −3.4; none of Cr1–Cr2 at 5.21 Å, 2/3 at 5.45 Å and 2/3 of Cr2–Cr2 at 6.23 Å, −3.1; all of Cr1–Cr2 at 5.21 Å, 1/3 at 5.45 Å and 2/3 of Cr2–Cr2 at 6.23 Å, −3.0; parallel, 0. With the full k-points, and relaxed only where that promised a gain, the best other state lies 1.7 meV per Cr lower. That is within these runs' error, and here parallel spins are shown. The gap depends on the order: in vdW-DF2 and on the same k-points, the other state, with opposed spins and no net moment, has a gap that is 0.15 eV wider. The list leaves out further states, from −1.0 up.", "Band gap (vdW-DF2): 2.03 eV, direct, at the zone-boundary point k = (0.5, 0.5, 0). Both edges belong to the majority spin. Here k is in the reciprocal axes of the conventional cell."]}, "run_times": {"this_calculation": ["The learned potential PET-OMat, first guess at the structure, which DFT may not use (20 atoms): 12 s on 4 vCPUs (AMD EPYC).", "VASP, vdW-DF2 single point, 19 runs: from 55 s (20 atoms, 3×3×3 k-mesh, light settings) to 1.8 h (80 atoms, 32 k-points, spin-polarised) on 32 vCPUs, summing to 5.8 h.", "The learned potential PET-OMat, finite-difference Hessian to precondition DFT's relaxation (20 atoms): 10 s on 4 vCPUs (AMD EPYC).", "VASP, vdW-DF2 relaxation (20 atoms, 3×3×3 k-mesh, spin-polarised, 4 steps): 4.2 min on 32 vCPUs (Intel Xeon).", "VASP, vdW-DF2 single point with band energies (20 atoms, 128 k-points, bands at 145 k-points, spin-polarised): 18 min on 32 vCPUs (AMD EPYC).", "Together these used 196 vCPU-hours."]}}